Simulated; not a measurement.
{"formula": "NaO3", "space_group": "Imm2", "property": "magnetic ordering temperature, exchange couplings and magnons", "method": {"name": "r²SCAN linear response, with a classical Monte Carlo", "program": "The DFT code and UppASD 6.0.2", "known_error": "Our tests had too few crystals with such spins to give its error."}, "notes": ["The spins are turned slightly, with all the electrons free to relax, and the energy is mapped on E = −Σ J e·e over pairs of unit vectors, so a positive J favours parallel spins.", "The response is on a k-mesh of 192 points, with 92 empty bands and a smearing of 0.05 eV.", "The Curie–Weiss temperature is much rougher than an ordering temperature, and can have the wrong sign where couplings compete.", "An element's sites are numbered as they come in the structure.", "The remaining notes are on the crystal's structure and ground state.", "r²SCAN can choose the wrong magnetic order, or give one to a crystal that really has none."], "caution": "Some of these results are doubtful; see the notes after them.", "values": {"neel_temperature_K": null}, "structure": {"cell": {"a": 3.433, "b": 5.307, "c": 5.684}, "sites": [["Na", "2a", 0, 0, 0], ["O", "2a", 0, 0, 0.4871], ["O", "4d", 0, 0.21, 0.6186]], "relaxed_in": "r²SCAN", "starting_structure": "a measured one from the Crystallography Open Database"}, "ground_state": {"method": "r²SCAN", "program": "dft", "energy_above_hull_meV_per_atom": 31, "magnetic_order": "antiferromagnetic"}, "notes_on_the_results": {"notes": ["None of the figures below is given as a value, since its spins lie on molecules or small clusters, whose atoms turn together, and the model takes each atom for a spin of its own.", "In this calculation it is an insulator. Its spins are O1 0.49 and O2 0.23 μB, with what they induce around them.", "The chief couplings in meV, each with the first atom's number of such neighbours and how their spins lie: O1–O2 +83.0 (2 at 1.34 Å, parallel), +0.01 (4 at 3.11 Å, half opposed), −1.3 (4 at 3.69 Å, opposed); O2–O2 +23.5 (1 at 2.23 Å, parallel), −0.10 (1 at 3.08 Å, opposed), −0.07 (4 at 3.35 Å, half opposed), −1.0 (2 at 4.09 Å, opposed); O1–O1 −2.2 (2 at 3.43 Å, opposed).", "All of one atom's couplings add up to: O1 +176, O2 +111 meV. In such a sum each counts as positive where it favours this order. The model fades them out between 7 and 14 Å, and each sum is of the faded ones, though the chief couplings are given whole. In the model, parallel spins lie 6.1 meV per spin above this order, with the structure held.", "This order isn't quite stable in the model, but cooling it in UppASD finds nothing that is lower by a thousandth of its energy.", "In a classical Monte Carlo (UppASD) it orders at 13 K, against 528 K in mean field. In one direction its order has next to no stiffness, since its layers or chains are hardly coupled or since couplings cancel, and a lone layer or chain of such spins never quite orders. So the Monte Carlo's figure is only an estimate: the temperature at which the order spreads across the finite sample that was simulated, or across one of its layers. Whether and where the real crystal orders would depend on its anisotropy and on quantum fluctuations, which are left out. The Curie–Weiss temperature is +417 K.", "Magnons, by UppASD's linear spin-wave theory without anisotropy: their band is 1440 meV wide, and long waves travel at 20 km/s in the fastest direction and 0.95 in the slowest.", "With the same couplings, quantum spins that all had one S would have mean-field and Curie–Weiss temperatures (S + 1)/S times as large as these classical ones. But the model's moments differ in size, and if the real spins do too, no such factor holds.", "The remaining notes are on the crystal's structure and ground state.", "Where a spin is spread over several atoms, as here, the gap in r²SCAN was typically about half of HSE06's in our tests."]}, "run_times": {"this_property": ["r²SCAN single point (8 atoms, 144 k-points, spin-polarised, light settings): 9 s on 4 vCPUs (AMD EPYC).", "r²SCAN single point with exchange couplings (8 atoms, 192 k-points, spin-polarised): 8.7 min on 4 vCPUs (AMD EPYC).", "UppASD, classical Heisenberg Monte Carlo temperature scan with the model's ground state and spin waves (6 spins and 1,984 couplings per cell, supercells of some thousands of spins): 39 s on 16 vCPUs (Intel Xeon).", "Together these used 46 vCPU-minutes."]}}